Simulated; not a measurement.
{"material": "amorphous SiO₂/largely crystalline HfO₂ with an oxide layer of 75% Mo and 25% In", "family": "dipole layers between amorphous silica and largely crystalline hafnia", "design": {"dopant": "Mo", "codopant": "In", "share": 25}, "added_cations_1e14_per_cm2": {"In": 1.81, "Mo": 5.44}, "method": "Learned potentials made this structure. NEP89 quenched the two films, and PET-MAD relaxed them, and then, with every mass set to 25 u, melted the middle of the stack at 5000 K, held it at 3200 K for 4.5 ps, cooled it to 1400 K in 9 ps and then to 100 K, and relaxed it. r²SCAN at 500 eV (PAW, Γ point, dipole correction) then relaxed it for up to 12 steps, towards 0.12 eV/Å. Atoms tagged 0 stayed where the potentials put them, and those tagged 2 moved as one body. The undoped stacks' and crystalline oxides' values were calculated beforehand in the DFT code, with the same PAW files. A threshold shift is the vacuum step of a blank, which is the same stack with a layer of HfO₂, less this stack's.", "check_against_measurements": "This method missed its check: for six elements, differences between mean shifts were 0.32 V off, where 0.25 was allowed and predicting no change gives 0.44. That supports a large change's direction, and not its size. The other quantities are unchecked. No measured shift was compared for In. No measured shift was compared for Mo.", "limits": "There is no silicon channel, gate metal or fixed charge, and the layer was put at the interface by hand. The potentials have no explicit long-range electrostatics. PET-MAD's energies favour large dipoles more than r²SCAN's do, so it probably exaggerates differences between layers. The slab's free faces can set its gap. The melt's height is fixed by an assumed volume for each oxide, which the added thickness mostly repeats.", "note": "This is one small glass. Its step scatters from glass to glass by 0.6 to 1.2 V, depending on the layer, so only the mean of many is a prediction. A state's shares are as the DFT code divides it among the atoms, and another division would give other shares.", "zero_of_the_shifts": "The blank only adds HfO₂ to HfO₂, which should shift nothing, yet its vacuum step lies 0.26 ± 0.05 V from that of the stack with no layer, for an unknown cause. So the zero of these shifts is unsure by about that much, and those from the blank were mostly more negative than the measured ones.", "threshold_shift_of_all_cells_V": {"mean": -0.289, "standard_error": 0.073, "cells": 125, "mean_from_the_stack_with_no_layer": -0.028}, "r2SCAN": {"vacuum_step_hafnia_less_silica_eV": -1.742, "slab_gap_eV": 2.308, "highest_filled_state_shares": {"Si": 0.0, "O": 0.95, "Hf": 0.05, "Mo": 0.0, "In": 0.0}, "lowest_empty_state_shares": {"Si": 0.0, "O": 0.33, "Hf": 0.02, "Mo": 0.64, "In": 0.01}, "threshold_shift_V": 0.234, "largest_force_left_eV_per_angstrom": 0.065, "dopants": {"In": {"effective_coordination_number": 5.14, "oxygen_bond_angstrom": 2.153, "share_of_its_oxygens_on_Si": 0.0, "share_of_its_oxygens_on_Hf": 0.4}, "Mo": {"effective_coordination_number": 4.32, "oxygen_bond_angstrom": 1.815, "share_of_its_oxygens_on_Si": 0.15, "share_of_its_oxygens_on_Hf": 0.42}}, "Si_O_Si_bridges": 46, "oxygens_on_one_Si": 4, "O_O_bonds": 0}, "structure_from_the_learned_potentials": {"cell_angstrom": [10.5, 10.5, 31.0], "elements": "Si O O O O O O Si O Si O O Si O Si Si O O O O O O O Si O Si Si Si O Si O O Si O Si O O O Si Si O O O O O O Si Si O O O O O O Si Si O O O O O Si Si O O O O Si O Si O Si O Hf Hf O Hf Hf Hf O O Hf Hf O O Hf Hf O Hf O O O O O O O Hf O Hf Hf O O O Hf O O O O O O Hf O O Hf O O O Hf O O O Hf O O O Hf O Hf O O O O O O O Hf Hf O Hf Hf O O O O Mo O O O O O O O O O O Mo O O O O O O O O In Mo O In Mo Mo Mo O O", "tags": "00010101010100010110011010101001110000010110100111100011001011001011111012222121222122121121212221111221221122111111122222211221112121211221211111111111111111111111111111111", "positions_angstrom": [[4.192, 7.309, 6.544], [10.113, 2.678, 7.22], [5.676, 0.878, 5.422], [3.995, 5.048, 12.623], [7.445, 2.252, 6.928], [4.061, 7.855, 12.355], [2.158, 2.069, 6.699], [4.973, 9.124, 11.837], [2.629, 6.923, 6.317], [1.017, 2.02, 12.704], [1.363, 6.406, 8.645], [2.375, 6.458, 11.058], [7.486, 5.762, 8.879], [6.693, 7.176, 8.766], [5.198, 10.013, 6.242], [7.856, 0.435, 9.945], [8.448, 8.192, 6.678], [7.575, 5.138, 10.333], [8.334, 6.99, 12.047], [10.499, 6.681, 6.277], [5.989, 3.708, 5.555], [3.963, 2.582, 10.523], [0.04, 7.537, 10.656], [3.377, 1.341, 7.495], [2.277, 7.463, 19.877], [1.363, 6.176, 7.017], [9.165, 10.436, 12.792], [5.959, 2.256, 6.305], [6.198, 9.108, 12.926], [1.162, 3.162, 7.381], [6.44, 9.789, 7.263], [8.969, 4.424, 12.397], [1.03, 6.33, 10.204], [8.42, 0.087, 11.384], [8.837, 1.728, 7.525], [5.156, 6.067, 6.185], [8.263, 9.516, 9.081], [6.666, 4.734, 7.925], [5.213, 7.354, 9.382], [0.032, 4.8, 12.343], [4.788, 8.552, 5.638], [5.542, 2.693, 12.413], [4.812, 6.164, 10.384], [4.737, 2.256, 7.405], [6.348, 1.1, 10.253], [1.644, 3.34, 8.936], [6.424, 5.077, 6.331], [5.116, 1.626, 11.229], [5.293, 4.028, 14.735], [2.018, 1.26, 13.783], [10.157, 1.204, 12.878], [8.926, 6.031, 8.195], [8.643, 1.626, 9.133], [3.774, 10.405, 6.911], [5.304, 4.166, 13.114], [7.828, 5.445, 11.896], [4.245, 7.67, 8.142], [7.83, 5.786, 5.83], [5.335, 8.713, 10.31], [1.404, 4.589, 6.694], [0.174, 6.32, 12.984], [9.88, 7.523, 12.15], [8.938, 6.659, 6.685], [8.978, 0.225, 6.913], [8.151, 10.471, 14.014], [2.813, 1.052, 8.992], [0.386, 4.938, 10.752], [2.46, 2.299, 9.946], [1.522, 1.89, 11.183], [3.829, 6.366, 11.687], [6.5, 5.2, 12.737], [8.029, 9.513, 7.471], [2.906, 10.055, 19.508], [9.481, 1.508, 25.151], [4.233, 9.342, 24.05], [0.734, 7.903, 25.574], [5.982, 1.507, 25.151], [7.003, 10.327, 17.947], [9.481, 6.758, 25.15], [5.46, 6.883, 19.4], [2.483, 8.225, 23.757], [7.73, 9.345, 24.053], [2.482, 6.755, 25.147], [2.876, 3.083, 15.691], [0.728, 5.462, 25.516], [0.732, 4.091, 24.048], [9.336, 5.517, 21.407], [7.727, 5.464, 25.523], [2.317, 0.26, 21.361], [4.212, 9.768, 21.778], [7.733, 2.657, 25.577], [0.511, 6.82, 21.432], [5.982, 2.977, 23.762], [0.581, 9.626, 15.27], [7.733, 7.906, 25.578], [4.231, 7.903, 25.576], [7.73, 4.094, 24.051], [7.109, 5.712, 16.134], [5.996, 5.832, 21.293], [6.179, 0.181, 21.456], [0.39, 1.267, 20.926], [2.482, 2.975, 23.756], [4.23, 2.654, 25.576], [4.244, 8.357, 20.024], [7.727, 0.215, 25.526], [9.47, 0.256, 23.566], [4.899, 0.684, 17.828], [4.094, 8.535, 17.808], [0.734, 2.653, 25.575], [2.477, 0.251, 23.565], [2.404, 5.907, 21.487], [9.817, 6.282, 19.34], [7.606, 4.245, 21.959], [4.202, 3.362, 20.16], [0.585, 2.676, 18.426], [9.378, 3.797, 20.193], [0.163, 1.739, 15.757], [0.732, 9.341, 24.049], [9.48, 8.229, 23.762], [5.977, 0.254, 23.566], [0.728, 0.212, 25.518], [4.232, 4.092, 24.049], [2.478, 5.5, 23.564], [9.848, 9.041, 19.944], [5.584, 1.936, 20.677], [5.982, 6.755, 25.15], [5.976, 5.504, 23.564], [7.51, 2.952, 20.301], [0.754, 4.354, 21.962], [0.824, 9.536, 21.988], [4.232, 0.212, 25.521], [6.514, 10.338, 15.96], [5.983, 8.228, 23.762], [4.24, 4.458, 21.882], [9.469, 5.504, 23.565], [0.908, 3.132, 20.285], [9.484, 10.408, 21.505], [9.481, 2.979, 23.762], [2.482, 1.506, 25.148], [9.572, 1.963, 17.522], [4.231, 5.461, 25.52], [7.727, 9.434, 21.968], [6.045, 4.345, 19.848], [2.743, 2.134, 20.877], [4.205, 3.761, 16.527], [0.868, 3.605, 13.043], [9.972, 9.0, 12.766], [3.323, 10.293, 15.737], [7.831, 1.634, 18.718], [5.652, 7.962, 15.356], [2.423, 4.59, 19.983], [7.868, 3.343, 14.45], [7.481, 8.393, 17.664], [7.983, 1.337, 21.405], [4.213, 7.011, 21.575], [1.47, 0.588, 15.447], [0.552, 7.992, 17.749], [7.758, 6.684, 21.249], [8.627, 3.616, 17.025], [3.835, 3.144, 18.188], [4.484, 0.198, 11.812], [8.285, 8.065, 14.965], [1.782, 0.566, 17.379], [4.213, 5.512, 16.801], [5.848, 6.977, 17.31], [3.489, 10.224, 17.563], [5.964, 9.682, 19.712], [9.416, 8.614, 16.608], [7.235, 3.949, 15.887], [6.837, 9.096, 14.675], [0.39, 7.65, 19.527], [5.97, 2.926, 16.798], [9.019, 0.001, 17.326]]}, "structure_after_r2SCAN": {"cell_angstrom": [10.5, 10.5, 31.0], "elements": "Si O O O O O O Si O Si O O Si O Si Si O O O O O O O Si O Si Si Si O Si O O Si O Si O O O Si Si O O O O O O Si Si O O O O O O Si Si O O O O O Si Si O O O O Si O Si O Si O Hf Hf O Hf Hf Hf O O Hf Hf O O Hf Hf O Hf O O O O O O O Hf O Hf Hf O O O Hf O O O O O O Hf O O Hf O O O Hf O O O Hf O O O Hf O Hf O O O O O O O Hf Hf O Hf Hf O O O O Mo O O O O O O O O O O Mo O O O O O O O O In Mo O In Mo Mo Mo O O", "tags": "00010101010100010110011010101001110000010110100111100011001011001011111012222121222122121121212221111221221122111111122222211221112121211221211111111111111111111111111111111", "positions_angstrom": [[4.192, 7.309, 6.544], [10.113, 2.678, 7.22], [5.676, 0.878, 5.422], [3.972, 5.055, 12.598], [7.445, 2.252, 6.928], [4.124, 7.852, 12.394], [2.158, 2.069, 6.699], [5.006, 9.128, 11.848], [2.629, 6.923, 6.317], [1.093, 1.994, 12.751], [1.363, 6.406, 8.645], [2.388, 6.603, 11.054], [7.486, 5.762, 8.879], [6.693, 7.176, 8.766], [5.198, 10.013, 6.242], [7.876, 0.431, 9.952], [8.448, 8.192, 6.678], [7.59, 5.139, 10.33], [8.321, 6.958, 12.106], [10.499, 6.681, 6.277], [5.989, 3.708, 5.555], [4.006, 2.582, 10.478], [-0.027, 7.452, 10.643], [3.377, 1.341, 7.495], [2.372, 7.304, 19.862], [1.363, 6.176, 7.017], [9.226, 10.41, 12.778], [5.959, 2.256, 6.305], [6.247, 9.135, 12.923], [1.162, 3.162, 7.381], [6.44, 9.789, 7.263], [9.007, 4.404, 12.353], [1.056, 6.322, 10.21], [8.48, 0.104, 11.379], [8.837, 1.728, 7.525], [5.156, 6.067, 6.185], [8.263, 9.516, 9.081], [6.666, 4.734, 7.925], [5.213, 7.354, 9.382], [0.076, 4.762, 12.361], [4.788, 8.552, 5.638], [5.496, 2.683, 12.433], [4.805, 6.164, 10.382], [4.737, 2.256, 7.405], [6.372, 1.087, 10.284], [1.644, 3.34, 8.936], [6.424, 5.077, 6.331], [5.123, 1.62, 11.229], [5.26, 4.053, 14.719], [2.11, 1.25, 13.829], [10.259, 1.135, 12.898], [8.926, 6.031, 8.195], [8.643, 1.626, 9.133], [3.774, 10.405, 6.911], [5.277, 4.169, 13.099], [7.839, 5.414, 11.896], [4.245, 7.67, 8.142], [7.83, 5.786, 5.83], [5.342, 8.709, 10.317], [1.404, 4.589, 6.694], [0.185, 6.287, 12.993], [9.871, 7.475, 12.16], [8.938, 6.659, 6.685], [8.978, 0.225, 6.913], [8.225, 10.452, 14.016], [2.813, 1.052, 8.992], [0.534, 4.892, 10.799], [2.484, 2.309, 9.942], [1.607, 1.912, 11.229], [3.833, 6.396, 11.686], [6.498, 5.162, 12.716], [8.029, 9.513, 7.471], [2.998, 9.916, 19.516], [9.572, 1.366, 25.16], [4.324, 9.199, 24.058], [0.825, 7.76, 25.583], [6.073, 1.364, 25.16], [7.063, 10.257, 17.949], [9.572, 6.615, 25.158], [5.584, 6.787, 19.395], [2.574, 8.083, 23.766], [7.822, 9.202, 24.062], [2.573, 6.612, 25.156], [2.832, 3.242, 15.721], [0.819, 5.32, 25.525], [0.823, 3.949, 24.057], [9.438, 5.376, 21.41], [7.818, 5.322, 25.532], [2.41, 0.116, 21.372], [4.31, 9.62, 21.79], [7.824, 2.514, 25.586], [0.614, 6.67, 21.441], [6.073, 2.835, 23.77], [0.682, 9.491, 15.262], [7.824, 7.763, 25.586], [4.322, 7.76, 25.584], [7.821, 3.952, 24.06], [7.18, 5.637, 16.085], [6.086, 5.693, 21.297], [6.275, 0.048, 21.462], [0.499, 1.116, 20.967], [2.573, 2.832, 23.765], [4.321, 2.511, 25.584], [4.338, 8.224, 20.019], [7.818, 0.073, 25.534], [9.561, 0.113, 23.575], [4.968, 0.597, 17.87], [4.193, 8.431, 17.797], [0.825, 2.511, 25.584], [2.568, 0.108, 23.574], [2.499, 5.754, 21.485], [9.894, 6.128, 19.37], [7.69, 4.09, 21.966], [4.292, 3.219, 20.14], [0.64, 2.506, 18.441], [9.466, 3.657, 20.206], [0.256, 1.607, 15.763], [0.823, 9.199, 24.058], [9.571, 8.087, 23.77], [6.068, 0.112, 23.574], [0.819, 0.07, 25.527], [4.323, 3.95, 24.057], [2.569, 5.358, 23.573], [9.955, 8.887, 19.947], [5.683, 1.817, 20.711], [6.073, 6.612, 25.159], [6.067, 5.361, 23.572], [7.591, 2.825, 20.297], [0.842, 4.195, 21.97], [0.924, 9.385, 22.004], [4.323, 0.069, 25.53], [6.605, 10.322, 15.971], [6.074, 8.085, 23.771], [4.322, 4.315, 21.877], [9.56, 5.362, 23.573], [0.994, 2.971, 20.293], [9.588, 10.237, 21.504], [9.572, 2.836, 23.77], [2.573, 1.363, 25.157], [9.638, 1.862, 17.48], [4.322, 5.318, 25.529], [7.82, 9.3, 21.984], [6.127, 4.222, 19.849], [2.844, 1.977, 20.854], [4.232, 3.797, 16.508], [0.875, 3.568, 13.11], [10.002, 8.963, 12.737], [3.434, 10.208, 15.73], [7.861, 1.595, 18.641], [5.746, 7.941, 15.348], [2.499, 4.44, 19.988], [7.804, 3.274, 14.329], [7.553, 8.325, 17.653], [8.096, 1.161, 21.317], [4.305, 6.874, 21.572], [1.565, 0.456, 15.45], [0.6, 7.826, 17.742], [7.85, 6.536, 21.3], [8.73, 3.497, 16.863], [3.92, 3.102, 18.16], [4.491, 0.194, 11.815], [8.363, 8.044, 14.947], [1.86, 0.413, 17.379], [4.279, 5.531, 16.846], [5.957, 6.913, 17.282], [3.579, 10.112, 17.556], [6.059, 9.58, 19.716], [9.491, 8.521, 16.612], [7.286, 3.874, 15.816], [6.919, 9.086, 14.664], [0.489, 7.488, 19.516], [6.004, 2.918, 16.735], [9.114, -0.11, 17.378]]}, "run_times": ["melt and quench of 2 cells with the learned potential PET-MAD, 64 runs (173 atoms): 3,303 to 6,552 s each on 4 vCPUs (AMD EPYC).", "r²SCAN relaxation, 128 runs (173 atoms): 122 to 1,024 s each on 16 vCPUs (AMD EPYC, Intel Xeon).", "HSE06 single point, 3 runs (173 atoms): 577 to 1,211 s each on 16 vCPUs (AMD EPYC, Intel Xeon)."]}